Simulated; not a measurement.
{"series": "C vacancy at the dislocations of 4H-SiC", "what_changes": "the dislocation", "about": "These values are gathered from the members' own records, and the series may have further members that aren't given here. A pair of members is compared in the methods that have both. The methods disagree on it if two put it in opposite orders, each by more than any stated margin, and it's otherwise too close to tell if one is within that margin. Signs are counted likewise. A percentage is null where the mean size is within the margin. Agreement between methods doesn't show that they're right.", "quantities": [{"quantity": "the binding energy at the best place found, with the Fermi level at mid-gap unless a note says otherwise, in eV (positive for attraction)", "methods_and_checks": ["Plane-wave PAW DFT, on periodic arrays of dislocations 1 to 4 nm apart. r²SCAN relaxed the structures, and the other methods are single points. This kind of calculation missed its small check against measurements. In Si, r²SCAN binds neutral O 44% and neutral B 90% more strongly than measured, and neutral Au 53% more weakly, though measurements average over sites. A weaker check of sites, mostly against images of nitride alloys, passed with 9 of 10: in eight cases in GaN, AlN and diamond (four from one experiment) r²SCAN puts the solute on the observed side of the core, as its size alone would, and in GaN it picks the dislocation that gathers more Al, but not the one that gathers more Mg. Binding energies in other hosts, and the charge levels, are unchecked."], "members": [{"member": "basal 30° Shockley partial (C core)", "note": "Its charge is 0 at the core and +2 in the perfect crystal.", "r²SCAN": 3.7, "HSE06": 3.29, "dielectric-dependent r²SCAN hybrid": 3.62}, {"member": "basal 30° Shockley partial (Si core)", "note": "Its charge is 0 at the core and +2 in the perfect crystal.", "r²SCAN": 2.27, "HSE06": 2.06, "dielectric-dependent r²SCAN hybrid": 2.18}, {"member": "basal 90° Shockley partial (C core; double period)", "note": "Its charge is 0 at the core and +2 in the perfect crystal.", "r²SCAN": 3.63, "HSE06": 3.32, "dielectric-dependent r²SCAN hybrid": 3.57}, {"member": "basal 90° Shockley partial (C core; single period)", "note": "Its charge is 0 at the core and +2 in the perfect crystal. Its record lists doubts.", "r²SCAN": 4.23, "HSE06": 3.94, "dielectric-dependent r²SCAN hybrid": 4.19}, {"member": "basal 90° Shockley partial (Si core; double period)", "note": "Its charge is 0 at the core and +2 in the perfect crystal.", "r²SCAN": 2.57, "HSE06": 2.28, "dielectric-dependent r²SCAN hybrid": 2.43}, {"member": "basal 90° Shockley partial (Si core; single period)", "note": "Its charge is 0 at the core and +2 in the perfect crystal. Its record lists doubts.", "r²SCAN": 2.87, "HSE06": 2.59, "dielectric-dependent r²SCAN hybrid": 2.77}, {"member": "Frank partial of vacancy type (C core)", "note": "Its charge is 0 at the core and +2 in the perfect crystal. Its record lists doubts.", "r²SCAN": 4.66, "HSE06": 4.37, "dielectric-dependent r²SCAN hybrid": 4.68}, {"member": "Frank partial of vacancy type (Si core)", "note": "Its charge is 0 at the core and +2 in the perfect crystal. Its record lists doubts.", "r²SCAN": 2.97, "HSE06": 2.73, "dielectric-dependent r²SCAN hybrid": 2.9}, {"member": "threading edge (a-type) dislocation", "note": "Its charge is 0 at the core and +2 in the perfect crystal. In r²SCAN the clean cell would itself take up charge at that Fermi level, so the neutral line isn't the true reference there. Its record lists other doubts.", "r²SCAN": 5.35, "HSE06": 5.16, "dielectric-dependent r²SCAN hybrid": 5.31}], "agreement": {"margin": 0.03, "all methods": {"on_each_member's_sign": {"agree": 9, "disagree": 0}, "on_each_pair's_order": {"agree": 35, "disagree": 0, "too_close_to_tell": 1}}, "HSE06 against r²SCAN": {"on_each_member's_sign": {"agree": 9, "disagree": 0}, "on_each_pair's_order": {"agree": 35, "disagree": 0, "too_close_to_tell": 1}, "mean_difference": -0.279, "mean_absolute_difference_as_percent_of_the_mean_size": 7.8, "mean_absolute_difference_in_changes_between_members_as_percent_of_their_mean_size": 5.9}, "dielectric-dependent r²SCAN hybrid against r²SCAN": {"on_each_member's_sign": {"agree": 9, "disagree": 0}, "on_each_pair's_order": {"agree": 36, "disagree": 0}, "mean_difference": -0.0667, "mean_absolute_difference_as_percent_of_the_mean_size": 2.0, "mean_absolute_difference_in_changes_between_members_as_percent_of_their_mean_size": 4.3}}}]}